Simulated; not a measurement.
{"fragment": "Mo", "formula": "Mo", "covered_by": "C*, 10 in the cell, or 8.9 a nm²", "face": "Mo(110)", "about": "Part of a network of reactions for the thermal atomic layer deposition of Mo on itself. The slab was cut from the crystal at rev-vdW-DF2's lattice (a = 3.149 Å), and is 6.7 Å thick, with its lowest 50% of atoms held. In rev-vdW-DF2's tests of this slab with Cl, CO and an adatom, a finer k-mesh than the energies' moved an energy of adsorption by up to 0.03 eV (1.5%), a wider cell (where the site was the same) by 0.02 eV (0.8%), and more held layers by 0.02 eV (0.9%), where the percentages are of those energies' mean size. ", "method": "Plane-wave PAW DFT in our DFT code. rev-vdW-DF2 made the structures and vibrations, from starts that learned potentials proposed, and r²SCAN+rVV10, optB88-vdW and RPBE are single points on those structures. optB88-vdW is close kin to rev-vdW-DF2, so their agreement shows little. RPBE has no dispersion, so it binds large fragments too weakly, to the slab and to each other. A star marks what is adsorbed. Energies are electronic, with no zero-point energy unless they say so. PET-MAD ran with D3 dispersion. The slab is Mo64, with its lowest 32 atoms held, in a cell of 1.12 nm² by 22.5 Å, with a dipole correction. Its k-mesh is 2×2 shifted for structures and 3×3 for energies, which are extrapolated from a Gaussian smearing of 0.2 eV. Each energy had a search for lower electronic states. rev-vdW-DF2's also tested for a magnet, and the other methods have spin only where it found one. In a bond or a structure the slab's atoms are marked (s) and the layer's (l), and z is from the slab's highest atom under the layer alone. Atoms count as bonded within 1.22 times the sum of their covalent radii plus 0.1 Å, and hollows of different stacking aren't told apart. Wavenumbers are with the slab held still, so by the reduced mass the stretch of a bond to one of its atoms is too low, by up to about half where that atom is much the lighter. The layer is held still too, so the stretch of a heavy atom's bond to one of its light atoms can be several times too low. The layer's copies are spectators, and whatever the equation names is added to them. Every structure has that same count, which stay whole on the slab but are arranged anew, and its energy is taken against the layer alone, as its own search arranged it, which needn't be the lowest way. What is added can squeeze the spectators into the rest of a small cell, which can cost more than on a wide face at this coverage. Only a metal atom that is added, bare or in a complex, may bond to spectators, and not if one of its ligands is their like. Any other bond to one counts as another species, and so as another step. Whether such a layer would form, or last at a process's temperature, isn't tested here.", "the_layer_alone_in_rev-vdW-DF2": {"copies_by_their_bonds": {"C to 3 Mo": 3, "C to 5 Mo": 3, "C to 6 Mo": 2, "C to 4 Mo": 2}, "copies_under_a_slab_atom": 4, "it_rebuilds_the_face": "It moves atoms of the slab by up to about 1.5 Å."}, "known_errors": ["Against 9 binding energies of H, O and small molecules on Ru, Rh and Ir, derived from measurements, the mean absolute error was 0.33 eV (29% of the mean size) in rev-vdW-DF2, 0.49 (43%) in r²SCAN+rVV10, 0.33 (29%) in optB88-vdW and 0.29 (25%) in RPBE. In rev-vdW-DF2, all of them were too strong. RPBE's error is mostly that of NH₃ and two alkanes, which it binds too weakly or not at all. In rev-vdW-DF2, 7 differences between them of over 0.2 eV (0.61 on average) were 25% off, and 100% had the right sign. So rev-vdW-DF2 missed our pass mark (0.2 eV and 25%, with differences under 50% off and 85% right in sign). Trends between faces are barely tested. No measured case had a halogen, a precursor or a large ligand, or was on Mo or a compound.", "That check is of clean faces. Among spectators only two values were checked, water's binding among O on Ru and CO's barrier to burning among O on Rh (with 0.44 of a layer, against the measured 0.5), and the mean absolute error was 0.18 eV (20% of the mean size) in rev-vdW-DF2, 0.33 (37%) in r²SCAN+rVV10, 0.18 (21%) in optB88-vdW and 0.27 (30%) in RPBE. These are too few for a pass.", "A lower arrangement may exist. A fragment that is no step's reactant has seldom had such a start.", "Of 161 random states and tops on covered faces, a search twice as long from another seed found one lower by over 0.1 eV for 29 (18%), by 1.12 eV at most, and only a higher one for 25. It found one for 1 of the 2 that had none.", "In 14 random cases with no spin in the narrower cells, VASP's r²SCAN+rVV10 gave the saddles' heights over their two ends within 0.008 eV of this program's on average (1.0% of their mean size), and 0.04 eV at worst."], "search": "The learned potential PET-MAD relaxed 72 starts, and then 48 changes to the lowest. Some were set aside, as two spectators came within bonding distance (7 starts). Another learned potential relaxed the lowest again. DFT relaxed 4 of the proposed structures.", "reaction": "Mo(solid) → Mo*", "its_energy_eV": {"covered": {"rev-vdW-DF2": -0.09, "r²SCAN+rVV10": 0.02, "optB88-vdW": -0.09, "RPBE": -0.07, "range": "0.11 eV, of values near zero (0.11 eV without RPBE)", "signs": "too near zero to tell"}, "clean": {"rev-vdW-DF2": 1.12, "r²SCAN+rVV10": 1.18, "optB88-vdW": 1.03, "RPBE": 0.99}}, "rise_from_the_clean_face_eV": {"rev-vdW-DF2": -1.2, "r²SCAN+rVV10": -1.16, "optB88-vdW": -1.11, "RPBE": -1.06, "range": "0.14 eV, 12% of their mean size (0.09 eV without RPBE)", "signs": "agree"}, "in_rev-vdW-DF2": {"bonded": "Mo to 4 Mo; Mo to a spectator's C (×2)", "bonded_on_the_clean_face": "Mo to 4 Mo", "bonds_to_the_slab_Å": {"Mo1–Mo(s)": [2.47, 2.55, 2.99, 3.02]}, "bader_charge_e": 0.69, "work_function_eV": {"the_layer_alone": 4.68, "with_it": 4.21}, "wavenumbers_cm-1": "160 192 252", "to_the_nearest_spectators_Å": ["Mo1–C(l) 2.02", "Mo1–C(l) 2.05", "Mo1–C(l) 4.78"], "structure_Å": "Mo1 0.00 0.00 0.60; Mo(s) -0.87 -1.13 -1.42; Mo(s) -1.73 1.61 -1.28; Mo(s) 2.00 -1.13 -1.32; Mo(s) 0.94 1.44 -1.29; C(l) -1.95 0.05 0.08; C(l) 0.63 -1.87 0.05; C(l) 3.39 -2.77 -1.32"}, "notes_on_the_results": {"doubts": ["Mo*, with the layer, moves an atom of the slab by about 1.57 Å, so it doesn't simply lie on the face as that was cut."]}, "run_times": ["a search for a fragment's layers with the learned potential PET-MAD (82 atoms): 2,179 s on 16 vCPUs (AMD EPYC).", "anneals by molecular dynamics, and relaxations with a learned potential, and not DFT (74 atoms): 106 s on one shared H100.", "relaxations with a learned potential, and not DFT, 2 runs (74 to 75 atoms): 1 s each on one shared H100.", "rev-vdW-DF2 relaxation of a slab in our DFT code, 9 runs (74 to 75 atoms): 49 to 203 s each on 16 vCPUs (AMD EPYC, Intel Xeon).", "rev-vdW-DF2 single point on a slab in our DFT code, with a search for lower electronic states, 5 runs (74 to 75 atoms): 25 to 1,391 s each on 16 vCPUs (AMD EPYC, Intel Xeon).", "a search for a fragment's poses with the learned potential PET-MAD (65 atoms): 32 s on 16 vCPUs (AMD EPYC).", "a search for a fragment's poses among spectators with the learned potential PET-MAD (75 atoms): 276 s on 16 vCPUs (Intel Xeon).", "r²SCAN+rVV10 single point on a slab in our DFT code, with a search for lower electronic states, 3 runs (74 to 75 atoms): 113 to 349 s each on 16 vCPUs (AMD EPYC, Intel Xeon).", "optB88-vdW single point on a slab in our DFT code, with a search for lower electronic states, 3 runs (74 to 75 atoms): 43 to 151 s each on 16 vCPUs (AMD EPYC, Intel Xeon).", "RPBE single point on a slab in our DFT code, with a search for lower electronic states, 3 runs (74 to 75 atoms): 40 to 168 s each on 16 vCPUs (AMD EPYC, Intel Xeon).", "rev-vdW-DF2 force constants of an adsorbate by finite differences in our DFT code (75 atoms): 134 s on 16 vCPUs (AMD EPYC)."]}